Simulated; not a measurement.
{"formula": "Cu3Au3Ga2", "space_group": "R32", "property": "orbital make-up of the electronic states", "method": {"name": "r²SCAN, with Löwdin's projections of the states", "program": "our DFT code", "known_error": "In our tests on 61 crystals, our DFT code and VASP agreed within 0.05 eV on a centre and 1 point on a share nine times in ten, but another choice of orbitals often changes a share by 10 to 60% of itself, and typically moves a centre by 0.1 eV, or by 0.3 for an early metal's d and 0.7 for a metal's p."}, "notes": ["Our DFT code projects the states on free atoms' orbitals, made orthogonal by Löwdin's method, and our own script averages over energy, so counts and shares are approximate.", "A shell's centre is the mean energy of the middle 80% of its filled states, over all its element's atoms, and its marks are the means around their 10% and 90% points. Its count includes its share of the bonds, so a formally empty shell has one too.", "Energies are from the Fermi level, and states are counted down to −12 eV, or −17 for Ga 4s and Ga 4p. A shell may have gaps between its marks, so its centre is a mean and needn't be a level. Weight in a distant band can pull a mark far out, and the centre too.", "Densities of states are of both spins, and are converged to about 5%, except beside narrow peaks and in dips. Those at the Fermi level are averaged over about 0.1 eV, so beside a steep edge they take in its tail.", "The rest of the states lies in shells that aren't named, such as most elements' outer s, or in no orbital, as between the atoms. Most metals' empty p shells aren't projected on, so their neighbours' counts and shares take in part of that weight.", "These states are calculated without spin–orbit coupling, which would split Au 5d."], "structure": {"cell": {"a": 6.9, "c": 8.722}, "sites": [["Cu", "9d", 0.2234, 0, 0], ["Au", "9e", 0.7471, 0, 0.5], ["Ga", "6c", 0, 0, 0.2517]], "relaxed_in": "r²SCAN", "starting_structure": "a calculated one from the Alexandria database"}, "values": {"filled_shells": {"Cu 3d": {"electrons_per_atom": 9.8, "centre_eV": -2.72, "lower_mark_eV": -4.5, "upper_mark_eV": -1.9}, "Au 5d": {"electrons_per_atom": 9.6, "centre_eV": -5.06, "lower_mark_eV": -6.5, "upper_mark_eV": -2.7}, "Ga 4s": {"electrons_per_atom": 1.4, "centre_eV": -6.66, "lower_mark_eV": -9.6, "upper_mark_eV": -1.0}, "Ga 4p": {"electrons_per_atom": 2.6, "centre_eV": -4.05, "lower_mark_eV": -7.4, "upper_mark_eV": -0.5}}, "states_at_the_fermi_level_per_eV_per_atom": 0.25, "mean_states_per_eV_per_atom_in_ranges_from_the_fermi_level": {"−1.5 to 0 eV": 0.38, "−0.3 to 0 eV": 0.3, "0 to 0.3 eV": 0.2, "0 to 1.5 eV": 0.21}, "shares_at_the_fermi_level_percent": {"Ga 4p": 40, "Cu 3d": 13, "Au 5d": 12, "Ga 4s": 8, "the rest": 27}, "states_at_the_fermi_level_per_eV_per_atom_of_its_element": {"Cu 3d": 0.09, "Au 5d": 0.079, "Ga 4s": 0.08, "Ga 4p": 0.4}}, "ground_state": {"method": "r²SCAN", "program": "our DFT code", "energy_above_hull_meV_per_atom": 85, "magnetic_order": "none"}, "notes_on_the_results": {"notes": ["Within 1.5 eV of the Fermi level the density of states, per eV and atom and averaged over about 0.1 eV, is highest (0.45) at −1.45 eV. Within 1.5 eV of the Fermi level it is lowest (0.11) at +0.55 eV."]}, "run_times": {"this_property": ["Our DFT code, r²SCAN single point with density of states (8 atoms, 7×7×7 k-mesh, 13×13×13 k-mesh for the density of states): 24 s on 16 vCPUs (AMD EPYC)."]}}